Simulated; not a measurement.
{"formula": "Pr2TeS2", "space_group": "P-3m1", "property": "Bader charges", "method": {"name": "r²SCAN+rVV10, with Bader's analysis of the density", "program": "our DFT code", "known_error": "In our tests on ten compounds of lanthanides with 4f in the core, our DFT code's charge on the lanthanide was 0.03 to 0.08 e higher than VASP's, and no other element's differed by more."}, "notes": ["A Bader charge is not an oxidation state: in a salt it's usually smaller, and in an alloy it also counts how the atoms share the space.", "Our own script averages the atoms' charges, and gives any maximum of the density on a bond between two like atoms of a non-metal or metalloid to those atoms.", "The values leave out spin–orbit coupling.", "The remaining notes are on the crystal's structure and ground state.", "Pr is calculated as trivalent, with its 4f electrons held in the core, so their moment and levels are left out. Its PAW file is pslibrary's, regenerated with an added f projector that was set by agreement with VASP.", "The gap in r²SCAN+rVV10 is typically 20 to 30% too narrow, by our tests.", "The ground state's values with spin–orbit coupling are our DFT code's without it, plus the changes that VASP finds in r²SCAN, since our DFT code can't add it with our PAW files that hold 4f electrons in the core."], "values": {"mean_charges_e": {"Pr": 1.92, "Te": -1.27, "S": -1.29}, "mean_basin_volumes_Å3": {"Pr": 20.9, "Te": 45.0, "S": 30.2}}, "structure": {"cell": {"a": 4.671, "c": 7.784}, "sites": [["Pr", "2d", "1/3", "2/3", 0.2658], ["Te", "1a", 0, 0, 0], ["S", "2d", "1/3", "2/3", 0.6356]], "relaxed_in": "r²SCAN+rVV10", "starting_structure": "a calculated one, made by putting other elements into a structure from the Materials Project or the Crystallography Open Database and relaxing it with the learned potential PET-OMat"}, "ground_state": {"method": "r²SCAN+rVV10", "program": "our DFT code", "energy_above_hull_meV_per_atom": 0, "magnetic_order_without_4f_moments": "none"}, "run_times": {"this_property": ["Our DFT code, r²SCAN+rVV10 single point with Bader charges (5 atoms, 320 k-points): 11 s on 4 vCPUs (Intel Xeon)."]}}